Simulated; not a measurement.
{"formula": "LaOF", "space_group": "R-3m", "property": "point defect", "of": {"defect": "F vacancy"}, "method": {"name": "r²SCAN supercell at one k-point, searched from several starting structures in PBEsol, relaxed in VASP, given its energies by single points in our DFT code, corrected for its size, and set against HSE06's band edges", "program": "VASP 6.6.1 for the supercells' structures, with our DFT code for their energies, our DFT code for the band edges and the permittivity, and pydefect 0.10.1 for the correction", "known_error": "Seven anion vacancies' levels were 0.6 eV from measured ones on average; formation energies were 0.5 eV off for Schottky and Frenkel pairs, nearly all in halides, and a like calculation of neutral oxygen vacancies was 0.8 eV off. All those tests but the oxygen vacancies' had VASP's energies for the supercells, and not our DFT code's. The cells weren't relaxed again in our DFT code, which would usually change the energies only slightly. A capture's relaxation and emission peak are more sensitive to that."}, "notes": ["Charges from +1 to −1 were calculated, in a supercell of 66 atoms whose images lie 10.7 Å apart. There, at one mean-value k-point, away from Γ, VASP relaxed six defect structures with PBEsol, and then, with r²SCAN, the best at each charge that the defect held. A relaxation stops, often at its first step in the second functional, once it is predicted to gain under 4 meV more in the first or 8 meV in the second, and that gain is counted. One that runs out of steps may have up to 50 meV left. The size correction (after Kumagai and Oba) uses a static permittivity of 12.7 to 14.7 by axis.", "The remaining notes are on the crystal's structure and ground state.", "The gap in r²SCAN is typically 20 to 30% too narrow, by our tests."], "caution": "Some of these results are doubtful; see the notes after them.", "structure": {"cell": {"a": 4.049, "c": 20.224}, "sites": [["La", "6c", 0, 0, 0.2419], ["O", "6c", 0, 0, 0.1228], ["F", "6c", 0, 0, 0.3706]], "relaxed_in": "r²SCAN", "starting_structure": "a calculated one from the Materials Project"}, "values": {"host_band_gap_eV": 5.85, "stable_charges": [1, 0, -1], "transition_levels": [{"charges": "+1/0", "above_valence_band_eV": 4.27, "below_conduction_band_eV": 1.58}, {"charges": "0/-1", "above_valence_band_eV": 5.28, "below_conduction_band_eV": 0.57}], "formation_energy_with_fermi_level_at_valence_band_top_eV": {"+1": -3.93, "0": 0.34, "-1": 5.62}, "formation_energy_with_fermi_level_in_mid_gap_eV": -1.01, "growth_for_these_energies": {"favours_the_defect": "most", "chemical_potentials_from_elements_at_0_K_eV": {"F": -6.34}, "in_equilibrium_with": ["elemental La", "solid La₂O₃ from the Materials Project"]}, "opposite_growth": {"chemical_potentials_from_elements_at_0_K_eV": {"F": -3.33}, "in_equilibrium_with": ["O₂ gas at 1000 K and 1 bar", "solid LaF₃ from the Materials Project"], "adds_to_formation_energy_eV": 3.01}, "unpaired_electrons": {"+1": 0, "0": 1, "-1": 0}, "capture_of_a_carrier": {"charge_before": 0, "captures": "hole", "zero_phonon_line_eV": 4.27, "relaxation_energy_eV": null, "mean_phonon_energy_meV": null, "huang_rhys_factor": null, "classical_barrier_to_nonradiative_capture_eV": null, "emission_peak_if_radiative_eV": null, "emission_width_at_300_K_eV": null}}, "ground_state": {"method": "r²SCAN", "program": "our DFT code", "energy_above_hull_meV_per_atom": 0, "magnetic_order": "none"}, "notes_on_the_results": {"notes": ["Aligned by the mean electrostatic potential, HSE06's valence-band top lies 0.66 eV below r²SCAN's, and its conduction-band bottom 0.50 eV above r²SCAN's, whose gap is 4.69 eV with the supercell's settings. Unless it is said below, a deep level stays put while those edges move, so its depth changes by that edge's shift.", "The formation energies and levels are from single points in our DFT code with r²SCAN, at the same k-point, on the structures that VASP relaxed: the perfect cell's and the defect's at charges of +1, 0 and −1. The elements' energies are our DFT code's too, as the chemical potentials are. The structures, the spins, the orbitals that decide which states count and the relaxation that follows a capture are VASP's. So are r²SCAN's own gap and band edges above, and the energy by which the perfect crystal traps a carrier, which therefore compares only roughly with the energies here.", "At a charge of +1, its 4 nearest La (at first 2.59 Å away) move about 0.1 Å outwards, its 3 nearest F (at first 2.78 Å away) move about 0.2 Å inwards, and its 3 nearest O (at first 2.91 Å away) move about 0.1 Å inwards. At a charge of 0, with one unpaired electron and 82% of the atoms' spin on four La, its 4 nearest La (at first 2.59 Å away) move by under 0.05 Å on average, its 3 nearest F (at first 2.78 Å away) move by under 0.05 Å on average, and its 3 nearest O (at first 2.91 Å away) move by under 0.05 Å on average. At a charge of −1, its 4 nearest La (at first 2.59 Å away) move about 0.05 Å inwards, its 3 nearest F (at first 2.78 Å away) move about 0.05 Å outwards, and its 3 nearest O (at first 2.91 Å away) move about 0.05 Å outwards.", "At a charge of 0 the defect can capture a hole from the valence-band top, which frees 4.27 eV. The energy that the atoms then give to phonons is too sensitive to the small forces that were left on the initial structure, so it isn't given, and nor is what follows from it. Any error in HSE06's gap passes into these energies. The hole is taken from its band's edge, though by this method it first traps itself in this crystal, by 0.61 eV, which would lower the zero-phonon line by as much.", "Much of the conduction-band bottom lies on La, whose 4f levels r²SCAN misplaces, so the defect's levels are less sure than usual.", "F₂ and O₂ are taken as no richer than at 1000 K and 1 bar, and all else is at 0 K. With the Fermi level less than 3.93 eV above the valence-band top, or less than 0.23 eV below the conduction-band bottom, its energy is below zero, so it would form until it had pushed the Fermi level back.", "HSE06 often makes so wide a gap too narrow, by a few tenths of an eV or, in the widest, by over 2 eV, so levels may lie further from one edge or both than is given, and one just inside the true gap may be missed. The edges' error also passes into the formation energies of charged states, and of those with a shallow or localised carrier."]}, "run_times": {"this_property": ["Our DFT code, r²SCAN single point (6 atoms, 108 k-points): 5 s on 4 vCPUs (AMD EPYC).", "Our DFT code, HSE06 single point with band energies (6 atoms, 64 k-points, bands at 1 k-point): 16 s on 16 vCPUs (AMD EPYC).", "Our DFT code, r²SCAN single point with band energies (6 atoms, 196 k-points, bands at 4 k-points): 5 s on 4 vCPUs (AMD EPYC).", "Our DFT code, r²SCAN DFPT Γ-point phonons, permittivity and Born charges with their ground state (6 atoms, 108 k-points, further k-points of its own for the field's response): 23 s on 4 vCPUs (AMD EPYC).", "pydefect, finite-size charge corrections, 7 runs: 2 s each on 4 vCPUs, summing to 14 s.", "Our DFT code, r²SCAN single point, 4 runs (1 k-point): from 10 s (66 atoms) to 1.9 min (65 atoms, spin-polarised) on 4 vCPUs (Intel Xeon), summing to 3.8 min.", "Its runs, timed or not, include those on the perfect crystal, and any on an element, but not those behind its hull of competing phases."]}}